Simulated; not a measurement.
{"formula": "InAl7N8", "space_group": "Cm", "property": "point defect", "of": {"defect": "Sn on In's site"}, "method": {"name": "r²SCAN supercell at one k-point, searched from several starting structures in PBEsol, corrected for its size, and set against HSE06's band edges, with the energies of the states that are stable or nearly so from a larger supercell of 128 atoms", "program": "VASP 6.6.1, with our DFT code for the band edges and the permittivity, and pydefect 0.10.1 for the correction", "known_error": "Twenty donors' levels were 0.15 eV from measured ones on average, but the seven deeper than 0.1 eV were 0.4 off and the worst 1.4; formation energies were 0.5 eV off for Schottky and Frenkel pairs, nearly all in halides, and a like calculation of neutral oxygen vacancies was 0.8 eV off; those tests had no larger supercell."}, "notes": ["Charges from +1 to −1 were calculated, in a supercell of 64 atoms whose images lie 9.8 Å apart. There, at one mean-value k-point, away from Γ, VASP relaxed eleven defect structures with PBEsol, and then, with r²SCAN, the best at each charge that the defect held. A relaxation stops, often at its first step in the second functional, once it is predicted to gain under 4 meV more in the first or 8 meV in the second, and that gain is counted. One that runs out of steps may have up to 50 meV left. The size correction (after Kumagai and Oba) uses a static permittivity of 8.2 to 9.5 by axis.", "The remaining notes are on the crystal's structure and ground state.", "The gap in r²SCAN is typically 20 to 30% too narrow, by our tests."], "caution": "Some of these results are doubtful; see the notes after them.", "values": {"host_band_gap_eV": 4.53, "stable_charges": [1, 0], "further_charges_may_be_stable": true, "transition_levels": [{"charges": "+1/0", "above_valence_band_eV": null, "below_conduction_band_eV": null}], "formation_energy_with_fermi_level_at_valence_band_top_eV": {"+1": -2.21, "0": null, "-1": 6.76}, "formation_energy_with_fermi_level_in_mid_gap_eV": 0.05, "growth_for_these_energies": {"chemical_potentials_from_elements_at_0_K_eV": {"Sn": 0.0, "In": 0.0}, "in_equilibrium_with": ["the phases into which the crystal would decompose, in its place", "elemental In", "elemental Sn", "solid AlN from the Materials Project"]}, "unpaired_electrons": {"+1": 0, "0": 1}}, "structure": {"cell": {"a": 10.17, "b": 6.314, "c": 7.463, "beta": 132.77}, "sites": [["In", "2a", 0, 0, 0], ["Al", "2a", 0.0872, 0, 0.6678], ["Al", "2a", 0.5007, 0, 0.0077], ["Al", "2a", 0.5767, 0, 0.6676], ["Al", "4b", 0.2497, 0.2528, 0.5039], ["Al", "4b", 0.3372, 0.2498, 0.1753], ["N", "2a", 0.2086, 0, 0.0022], ["N", "2a", 0.277, 0, 0.6696], ["N", "2a", 0.6919, 0, 0.0059], ["N", "2a", 0.7505, 0, 0.6437], ["N", "4b", 0.0273, 0.2674, 0.1858], ["N", "4b", 0.4389, 0.2528, 0.5055]], "relaxed_in": "r²SCAN", "starting_structure": "an ordered model of a disordered alloy, made by putting other elements into a structure from the Materials Project or the Crystallography Open Database and relaxing it with the learned potential PET-OMat"}, "ground_state": {"method": "r²SCAN", "program": "our DFT code", "energy_above_hull_meV_per_atom": 46, "magnetic_order": "none"}, "notes_on_the_results": {"notes": ["Aligned by the mean electrostatic potential, HSE06's valence-band top lies 0.64 eV below r²SCAN's, and its conduction-band bottom 0.08 eV above r²SCAN's, whose gap is 3.81 eV with the supercell's settings. Unless it is said below, a deep level stays put while those edges move, so its depth changes by that edge's shift.", "With r²SCAN, VASP also relaxed the states that are stable or nearly so in a larger supercell, of 128 atoms whose images lie 12.0 Å apart, and corrected them likewise. That changed their energies by −0.02 eV at +1 and −0.03 eV at 0 with the electron trapped. The results include those changes, while the structures, the relaxation that follows a capture and any other state's energy are the first cell's. Counting from the valence-band top, the first cell alone gave (+1/0) at 4.07 eV. Not all of that is settled.", "It isn't known whether the defect can turn negative.", "At a charge of +1, it has 4 N at 2.03 to 2.06 Å, where In had 4 N at 2.08 to 2.11 Å. At a charge of 0 the defect has the localised electron. 31% of its orbital is on one Sn, with 53% in all on four N nearby. The Sn's 4 bonds to N, of 2.03 to 2.06 Å, lengthen by between 0.05 and 0.13 Å.", "At a charge of −1 it or the atoms near it can rearrange, but the best such structure that was found misses being stable by 0.39 eV where it comes nearest: it has 3 N at 2.14 Å, where In had 4 N at 2.08 to 2.11 Å.", "By these energies the crystal can't form from N₂ at 1000 K and 1 bar (−1.03 eV for N), so, of the growths that its competing phases allow, the one that needs the least of that gas is taken, whether or not it is the best. These energies put the crystal 46 meV per atom above its competing phases of other formulas, so it is taken as level with them, which narrows the chemical potentials' range or fixes them.", "The following capture's numbers are only for information, and aren't settled, since the energy of one of its two charges isn't. At a charge of 0 the defect can capture a hole from the valence-band top, which frees 4.06 eV. The atoms then move, by 1.8 amu^½ Å in mass-weighted distance, and give 1.01 eV to phonons, so the emission peaks at 3.05 eV. Of that relaxation, 0.23 eV is the correction for the cell's size, mostly for the ions' polarisation beyond it. The motion and its forces are only those within the cell. By the forces that set off that motion, the phonons' mean energy is 73 meV, and so the Huang–Rhys factor is 14. That makes the band 0.64 eV wide at half its height in the cold, and 0.68 eV at 300 K. The two states' parabolas cross 2.3 eV up, which is the classical barrier to capture without light. Any error in HSE06's gap passes into these energies.", "At a charge of 0 the electron is loosely trapped. In our tests such ones came out up to 1.1 eV deeper than in HSE06, so that charge's energy and levels aren't settled.", "These numbers aren't settled, and are only for information. With the Fermi level at the valence-band top, the formation energy came out at 1.84 eV at a charge of 0. A localised carrier's energy is from an orbital of the distorted cell without it, and moves with its band edge from r²SCAN to HSE06. Counted from the valence-band top, the runs put the level (+1/0) at 4.06 eV.", "With the Fermi level less than 2.21 eV above the valence-band top its energy is below zero, so it would form until it had pushed the Fermi level back.", "Only the nearest neighbours are listed, so longer bonds may be left out. HSE06 often makes so wide a gap too narrow, by a few tenths of an eV or, in the widest, by over 2 eV, so levels may lie further from one edge or both than is given, and one just inside the true gap may be missed. The edges' error also passes into the formation energies of charged states, and of those with a shallow or localised carrier."]}, "run_times": {"this_property": ["Our DFT code, r²SCAN single point (16 atoms, 63 k-points): 10 s on 4 vCPUs (AMD EPYC).", "Our DFT code, HSE06 single point (16 atoms, 32 k-points): 27 s on 16 vCPUs (AMD EPYC).", "Our DFT code, r²SCAN single point with band energies (16 atoms, 108 k-points, bands at 4 k-points): 10 s on 4 vCPUs (AMD EPYC).", "Our DFT code, r²SCAN DFPT Γ-point phonons, permittivity and Born charges with their ground state (16 atoms, 63 k-points, 63-point k-mesh for the density and further k-points of its own for the field's response): 34 s on 16 vCPUs (Intel Xeon).", "pydefect, finite-size charge corrections, 17 runs: 1 to 3 s each on 4 vCPUs (AMD EPYC), summing to 37 s.", "Its runs, timed or not, include those on the perfect crystal, and any on an element, but not those behind its hull of competing phases."]}}